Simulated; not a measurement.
{"formula": "Na6CoF8", "space_group": "Fm-3m", "property": "orbital make-up of the electronic states", "method": {"name": "r²SCAN+U (U = 2.3 eV on Co), with Löwdin's projections of the states", "program": "our DFT code", "known_error": "In our tests on eleven compounds of Cr to Ni, VASP's U, which acts on other orbitals than our DFT code's, gave the d states 1 to 9 points more of the valence edge, in one made the lowest empty state another band's, and moved the d states' centre up by up to 0.4 eV and the anion's p down by up to 0.6 in the five where those were compared, while another choice of orbitals often changes a share by 10 to 60% of itself."}, "notes": ["Our DFT code projects the states on free atoms' orbitals, made orthogonal by Löwdin's method, and our own script averages over energy, so counts and shares are approximate.", "A shell's centre is the mean energy of the middle 80% of its filled states, over all its element's atoms, and its marks are the means around their 10% and 90% points. Its count includes its share of the bonds, so a formally empty shell has one too.", "What a shell has below the lowest energy that is counted, as in the 2s bands of N, O and F, is left out, so its count can be short.", "Energies are from the valence-band top, and states are counted down to −12 eV. A shell may have gaps between its marks, so its centre is a mean and needn't be a level. Weight in a distant band can pull a mark far out, and the centre too.", "The U lowers the filled states of the shell that it acts on and raises the empty ones, so these figures depend on its size.", "The shares of the highest filled and the lowest empty state are means over any states that are degenerate with them. Those within 0.3 eV can differ, since a flatter band nearby can outweigh that state.", "The rest of the states lies in shells that aren't named, such as most elements' outer s, or in no orbital, as between the atoms. Most metals' empty p shells aren't projected on, so their neighbours' counts and shares take in part of that weight.", "The remaining notes are on the crystal's structure and ground state.", "In our tests on five chlorides and bromides, the gap in r²SCAN with a U was up to 1.5 eV too narrow. We have tested no fluoride, whose gap may be several eV too narrow.", "r²SCAN+U can choose the wrong magnetic order, or give one to a crystal that really has none."], "caution": "The crystal's structure or ground state is in some doubt; see the notes after the results.", "values": {"filled_shells": {"Co 3d": {"electrons_per_atom": 7.2, "centre_eV": -2.11, "lower_mark_eV": -5.1, "upper_mark_eV": 0.0}, "F 2p": {"electrons_per_atom": 5.8, "centre_eV": -3.37, "lower_mark_eV": -4.5, "upper_mark_eV": -2.6}}, "shares_within_0.3_eV_of_the_valence_band_top_percent": {"Co 3d": 87, "F 2p": 13}, "shares_within_0.3_eV_of_the_conduction_band_bottom_percent": {"Co 3d": 96, "F 2p": 3, "the rest": 1}, "shares_of_the_highest_filled_state_percent": {"Co 3d": 86, "F 2p": 14}, "shares_of_the_lowest_empty_state_percent": {"Co 3d": 96, "F 2p": 3, "the rest": 1}, "other_spins_edge_below_the_valence_band_top_eV": 0.74, "other_spins_edge_above_the_conduction_band_bottom_eV": 0.53, "top_and_bottom_have_opposite_spins": false}, "structure": {"cell": {"a": 9.17}, "sites": [["Na", "24d", 0, 0.25, 0.25], ["Co", "4a", 0, 0, 0], ["F", "8c", 0.25, 0.25, 0.25], ["F", "24e", 0.2232, 0, 0]], "relaxed_in": "r²SCAN+U (U = 2.3 eV on Co)", "starting_structure": "a calculated one, made by putting other elements into a structure from the Materials Project or the Crystallography Open Database and relaxing it with the learned potential PET-OMat"}, "ground_state": {"method": "r²SCAN+U", "program": "our DFT code", "energy_above_hull_meV_per_atom": 5, "magnetic_order": "ferromagnetic", "kind_of_order_is_decided_in_this_method": false}, "notes_on_the_results": {"notes": ["The remaining notes are on the crystal's structure and ground state.", "The magnetic order is undecided, since the lowest states are too close to rank with confidence.", "The electrons with a U may settle in several states, and this is the lowest that a search found in this cell."]}, "run_times": {"this_property": ["Our DFT code, r²SCAN+U single point with density of states (15 atoms, 5×5×5 k-mesh, 11×11×11 k-mesh for the density of states, spin-polarised): 38 s on 16 vCPUs (Intel Xeon)."]}}